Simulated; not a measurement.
{"formula": "Co25Al4", "space_group": "I-43m", "property": "electric field gradients and quadrupole couplings", "method": {"name": "r²SCAN", "program": "dft", "known_error": "In our tests on 74 crystals, none a known magnet or with a U, 83 quadrupole couplings lay typically 10% from the measured ones, but small ones can be far off, and in four salts with nearly degenerate d orbitals Fe's Mössbauer splittings were mostly 1.6 to 3 times too large."}, "notes": ["The gradients are for atoms at rest. Vzz is the tensor's principal value of largest size. A coupling is the size of eQVzz/h, for the isotope's tabulated quadrupole moment Q (Stone, IAEA, INDC(NDS)-0833, 2021). A site's number counts its element's sites in the structure's order.", "The gradients are those of the magnetic state, whose order, uneven filling of the orbitals or slight distortion can give a site a gradient or an asymmetry that the structure's symmetry forbids. Where it makes a site's atoms differ, the largest is given. An NQR line leaves out the hyperfine field of that order, which would split it.", "The remaining notes are on the crystal's structure and ground state.", "r²SCAN puts the magnetic metals Cr, Fe and Co too low in energy beside many of their compounds, so one that has been made can seem unstable, most of all where that element is among its competing phases.", "r²SCAN can give a metal moments that are too large, or that the real one lacks, and can choose the wrong order."], "caution": "Some of these results are doubtful; see the notes after them.", "values": {"sites": {"Co1": {"Vzz_1e21_V_per_m2": 0.0}, "Co2": {"Vzz_1e21_V_per_m2": -1.76, "asymmetry": 0.01, "isotope": "59Co", "quadrupole_coupling_size_MHz": 17.9, "highest_NQR_line_MHz": 3.84}, "Co3": {"Vzz_1e21_V_per_m2": 2.3, "asymmetry": 0.24, "isotope": "59Co", "quadrupole_coupling_size_MHz": 23.3, "highest_NQR_line_MHz": 4.97}, "Al": {"Vzz_1e21_V_per_m2": 0.48, "asymmetry": 0.0, "Vzz_axis": "along ⟨111⟩ (towards a neighbouring Co)", "isotope": "27Al", "quadrupole_coupling_size_MHz": 1.71, "highest_NQR_line_MHz": 0.513}}}, "structure": {"cell": {"a": 8.654}, "sites": [["Co", "2a", 0, 0, 0], ["Co", "24g", 0.0926, 0.0926, 0.2837], ["Co", "24g", 0.1418, 0.1418, 0.5378], ["Al", "8c", 0.3218, 0.3218, 0.3218]], "relaxed_in": "r²SCAN", "starting_structure": "a calculated one from the Open Quantum Materials Database"}, "ground_state": {"method": "r²SCAN", "program": "dft", "energy_above_hull_meV_per_atom": 79, "magnetic_order": "ferromagnetic"}, "notes_on_the_results": {"notes": ["Among the atoms of Al, Vzz lies along 4 different directions.", "By Löwdin's projections, Al's p orbital along the axis of Vzz holds 0.95 electrons, and the two across it 0.95 each on average. These counts move charge from anions to cations, so they compare only between sites with like neighbours, and to about 0.03 electron. In our tests an imbalance of under 0.2 electron followed the gradient poorly.", "At Co2 and Co3, a coarser mesh of k-points may change the gradient by up to a quarter, or by 0.04 × 10²¹ V/m² where it is small."]}, "run_times": {"this_property": ["r²SCAN single point with electric field gradients, 2 runs (29 atoms, spin-polarised): 2.2 min (7×7×7 k-mesh) and 2.8 min (6×6×6 k-mesh) on 16 vCPUs (Intel Xeon).", "r²SCAN single point (29 atoms, 7×7×7 k-mesh, spin-polarised): 3.5 min on 16 vCPUs (Intel Xeon).", "Together these used 2.3 vCPU-hours."]}}